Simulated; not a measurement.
{"formula": "ZrAg", "space_group": "P4/nmm", "property": "relaxed structure and ground state", "method": {"name": "PBE+D3", "program": "dft", "in_general": "The crystal is relaxed with density functional theory in a plane-wave PAW code, using PBE+D3, with spin. That is PBE, a GGA functional, with the D3(BJ) correction for dispersion forces. DFT starts from a learned potential's guess (PET-MAD or PET-OMat) where that lies near the starting structure, and from the starting structure too where the guess goes far. A few collinear magnetic orders are tried wherever a moment survives, and the relaxation keeps the starting symmetry unless such an order lowers it. All this is at 0 K, for perfectly ordered crystals, without zero-point energy, spin–orbit coupling or a Hubbard U."}, "structure": {"origin_choice": 2, "cell": {"a": 3.449, "c": 6.545}, "sites": [["Zr", "2c", 0.25, 0.25, 0.1431], ["Ag", "2c", 0.25, 0.25, 0.6143]], "relaxed_in": "PBE+D3", "starting_structure": "a measured one from the Crystallography Open Database", "before_relaxation": {"space_group": "P4/nmm", "origin_choice": 2, "cell": {"a": 3.468, "c": 6.603}, "sites": [["Zr", "2c", 0.25, 0.25, 0.145], ["Ag", "2c", 0.25, 0.25, 0.605]]}}, "values": {"volume_Å3_per_atom": 19.46, "density_g_per_cm3": 8.49, "formation_energy_eV_per_atom": -0.143, "band_gap_eV": 0.0, "magnetic_order": "none"}, "measured": ["Measured at an unlisted temperature: a = 3.468 Å and c = 6.603 Å (Acta Chemica Scandinavica, 1952; COD 1509569). The relaxed volume is 2.0% smaller. In the measured cell, the relaxed fractional coordinates put every atom within 0.07 Å of its measured place."], "notes_on_the_results": {"notes": ["Relaxed ZrAg: space group P4/nmm, 4 atoms in the primitive cell, 19.46 Å³ per atom, 8.49 g/cm³", "Neighbours: Zr has 6 Ag (4 at 2.91, 1 at 3.08 and 1 at 3.46 Å) and 8 Zr (4 at 3.07 and 4 at 3.45 Å). Ag has 4 Ag at 2.86 Å and 6 Zr (4 at 2.91, 1 at 3.08 and 1 at 3.46 Å) [4 more Ag at 3.45 Å].", "Formation energy: −0.143 eV per atom, from hcp Zr (space group P6_3/mmc) and fcc Ag (space group Fm-3m).", "Magnetism: no moments. No lower state came from starting with parallel spins.", "Band gap (PBE+D3): none, so it is a metal. The density of states at the Fermi level, averaged over about 0.1 eV, is 0.56 per eV per atom."]}, "run_times": {"this_calculation": ["PBE+D3 single point, 4 runs (4 atoms): from 4 s (128 k-points, spin-polarised) to 6 s (392 k-points, spin-polarised, light settings) on 4 vCPUs (AMD EPYC), summing to 20 s.", "PBE+D3 relaxation, 2 runs (4 atoms): 9 s (486 k-points, 7 steps) and 20 s (2,700 k-points, 5 steps) on 4 vCPUs (AMD EPYC).", "PBE+D3 single point with band energies (4 atoms, 512 k-points, bands at 256 k-points): 8 s on 4 vCPUs (AMD EPYC).", "s-dftd3, D3 dispersion energies at several volumes (4 atoms): 1 s on 4 vCPUs (Intel Xeon).", "Together these used 3.9 vCPU-minutes."]}}